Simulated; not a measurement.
{"formula": "ZnTa2O6", "space_group": "Imm2", "property": "Pockels effect", "method": {"name": "r²SCAN perturbation theory for χ⁽²⁾, the Raman tensors, the Born charges and the vibrations at Γ, in a clamped cell at 0 K and at low optical frequency", "program": "The DFT code, with our own scripts for combining those by Veithen, Gonze and Ghosez's formula", "known_error": "In our tests on ten bulk crystals with gaps over 1.5 eV in r²SCAN, a main entry was typically 16% from the measured one and 0.6 to 1.3 times it, but three or four times off against films of AlN and GaN, and other entries were rougher."}, "notes": ["r is in Voigt's notation, with x, y and z along a, b and c. Symmetry gives the entries that aren't listed, and all change sign in the inverted crystal.", "Each largest value is over all polarisations of the light and directions of the field. The field's sense, which isn't given, is the one that makes r positive, and its parts' signs follow that.", "A field E changes the refractive index n by −n³rE/2.", "A direction in square brackets is a lattice vector's.", "r²SCAN can make the gap of an oxide of Zn far too narrow and the electrons' response too large, as in our tests it made ZnO's d₃₃ three times what Zu et al. (arXiv:2304.14532) measured.", "The values leave out spin–orbit coupling.", "The remaining notes are on the crystal's structure and ground state.", "In a wide-gap oxide of Ti, V, Nb, Ta, Mo or W, the gap in r²SCAN is typically 0 to 15% below the measured edge of absorption, by our tests."], "values": {"largest_r_pm_per_V": 16.0, "largest_n3r_pm_per_V": 173, "largest_n3r_over_the_permittivity_along_the_field_pm_per_V": 6.23, "of_the_largest_r": {"light_polarised": "at θ = 35° from z and φ = 90° from x", "field": "along [0 1 −1]", "electrons_part_pm_per_V": 1.27, "ions_part_pm_per_V": 14.7, "clamped_permittivity_along_the_field": 109.0, "vibrations_that_give_most": [{"frequency_cm-1": 81, "part_pm_per_V": 9.18, "kinetic_energy": "54% on Ta, 34% on O and 12% on Zn"}, {"frequency_cm-1": 167, "part_pm_per_V": 1.79, "kinetic_energy": "63% on Ta, 21% on Zn and 16% on O"}, {"frequency_cm-1": 287, "part_pm_per_V": 1.79, "kinetic_energy": "85% on O and 12% on Zn"}]}, "of_the_largest_n3r_over_the_permittivity": {"light_polarised": "along c", "field": "along c", "refractive_index": 2.173, "r_pm_per_V": 13.9, "electrons_part_pm_per_V": 2.42, "ions_part_pm_per_V": 11.5, "clamped_permittivity_along_the_field": 22.9, "vibrations_that_give_most": [{"frequency_cm-1": 287, "part_pm_per_V": 4.54, "kinetic_energy": "85% on O and 12% on Zn"}, {"frequency_cm-1": 167, "part_pm_per_V": 3.88, "kinetic_energy": "63% on Ta, 21% on Zn and 16% on O"}]}, "r_pm_per_V": {"r33": 13.9, "r42": -13.9, "r51": 3.8, "r23": -0.14, "r13": 0.03}, "electrons_parts_pm_per_V": {"r33": 2.42, "r42": -0.56, "r51": -0.35, "r23": -0.51, "r13": -0.3}, "ions_parts_pm_per_V": {"r33": 11.5, "r42": -13.3, "r51": 4.14, "r23": 0.37, "r13": 0.33}, "refractive_indices_for_light_polarised": {"along a": 2.316, "along b": 2.284, "along c": 2.173}}, "structure": {"cell": {"a": 5.625, "b": 7.483, "c": 5.152}, "sites": [["Zn", "2a", 0, 0, 0], ["Ta", "4d", 0, 0.2562, 0.468], ["O", "2a", 0, 0, 0.6196], ["O", "2b", 0, 0.5, 0.352], ["O", "8e", 0.2277, 0.1842, 0.1815]], "relaxed_in": "r²SCAN", "starting_structure": "a calculated one from the Alexandria database"}, "ground_state": {"method": "r²SCAN", "program": "dft", "energy_above_hull_meV_per_atom": 47, "magnetic_order": "none"}, "notes_on_the_results": {"notes": ["The electrons' response keeps r²SCAN's own gap, which is about 3.5 eV on its k-mesh, though a mesh can miss the band edges. The cell is clamped, as above its acoustic resonances, so the part that a piezoelectric strain adds is left out.", "The product n³r is largest for about the same light and field as r.", "The remaining notes are on the crystal's structure and ground state.", "The crystal lies 47 meV per atom above another structure of this formula, a measured one (COD 2002311) in space group Pbcn."]}, "run_times": {"this_property": ["r²SCAN DFPT Raman tensors and χ⁽²⁾ with their ground state (9 atoms, 3×3×3 k-mesh, 6×6×6 k-mesh for the density and further k-points of its own for the field's response): 80 s on 16 vCPUs (Intel Xeon).", "r²SCAN DFPT Γ-point phonons, permittivity and Born charges with their ground state (9 atoms, 75 k-points, further k-points of its own for the field's response): 25 s on 16 vCPUs (Intel Xeon).", "r²SCAN DFPT Γ-point phonons with their ground state (9 atoms, 7×7×7 k-mesh): 43 s on 16 vCPUs (Intel Xeon).", "Together these used 39 vCPU-minutes."]}}